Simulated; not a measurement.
{"formula": "Ca3SiO", "space_group": "Imma", "property": "point defect", "of": {"defect": "B on Si's site"}, "method": {"name": "r²SCAN supercell at one k-point, searched from several starting structures in PBEsol, corrected for its size, and set against HSE06's band edges", "program": "VASP 6.6.1, with our DFT code for the band edges and the permittivity, and pydefect 0.10.1 for the correction", "known_error": "Twenty-four acceptors' levels were 0.26 eV from measured ones on average, and mostly too deep; formation energies were 0.5 eV off for Schottky and Frenkel pairs, nearly all in halides, and a like calculation of neutral oxygen vacancies was 0.8 eV off."}, "notes": ["Charges from +1 to −1 were calculated, in a supercell of 60 atoms whose images lie 11.5 Å apart. There, at one mean-value k-point, away from Γ, VASP relaxed eight defect structures with PBEsol, and then, with r²SCAN, the best at each charge that the defect held. A relaxation stops, often at its first step in the second functional, once it is predicted to gain under 4 meV more in the first or 8 meV in the second, and that gain is counted. One that runs out of steps may have up to 50 meV left. The size correction (after Kumagai and Oba) uses a static permittivity of 28 to 32 by axis, from our DFT code's perturbation theory with r²SCAN. That functional gives this crystal a direct gap of only 0.30 eV, so the permittivity is a rough one, from a coarse k-mesh that avoids the points of high symmetry.", "O₂ is taken as no richer than at 1000 K and 1 bar, and all else is at 0 K.", "The remaining notes are on the crystal's structure and ground state.", "A measured crystal that otherwise matches it is reported with a distortion to a lower symmetry, which the calculated one lacks."], "caution": "Some of these results are doubtful; see the notes after them.", "structure": {"cell": {"a": 6.636, "b": 9.387, "c": 6.659}, "sites": [["Ca", "4e", 0, 0.25, 0.0361], ["Ca", "8g", 0.25, 0.5184, 0.25], ["Si", "4e", 0, 0.25, 0.501], ["O", "4a", 0, 0, 0]], "relaxed_in": "r²SCAN", "starting_structure": "a calculated one from the Materials Project"}, "values": {"host_band_gap_eV": 0.59, "stable_charges": [0, -1], "transition_levels": [{"charges": "0/-1", "above_valence_band_eV": 0.14, "below_conduction_band_eV": 0.44}], "formation_energy_with_fermi_level_at_valence_band_top_eV": {"+1": 2.59, "0": 2.19, "-1": 2.33}, "formation_energy_with_fermi_level_in_mid_gap_eV": 2.04, "growth_for_these_energies": {"favours_the_defect": "most", "chemical_potentials_from_elements_at_0_K_eV": {"B": -0.58, "Si": -1.76}, "in_equilibrium_with": ["elemental Ca", "solid CaO from the Materials Project", "solid CaB₄ from the Materials Project"]}, "unpaired_electrons": {"0": 1, "-1": 0}}, "ground_state": {"method": "r²SCAN", "program": "our DFT code", "energy_above_hull_meV_per_atom": 0, "magnetic_order": "none"}, "notes_on_the_results": {"notes": ["Aligned by the mean electrostatic potential, HSE06's valence-band top lies 0.17 eV below r²SCAN's, and its conduction-band bottom 0.11 eV above r²SCAN's, whose gap is 0.30 eV with the supercell's settings. Unless it is said below, a deep level stays put while those edges move, so its depth changes by that edge's shift.", "No positive state was found to be stable in the gap (though the crossing (+1/0) lies only 0.40 eV inside the valence band).", "At a charge of −1, it has 12 Ca at 2.85 to 3.63 Å, where Si had 12 Ca at 3.10 to 3.56 Å. At a charge of 0, with one unpaired electron and 51% of the atoms' spin on one B, it has 10 Ca at 2.94 to 3.63 Å, where Si had 12 Ca at 3.10 to 3.56 Å (of which 2 Ca are now 3.66 Å away).", "At a charge of +1, where it isn't stable, the last carriers may be the band's own, which only so small a cell holds near the defect. Only the nearest neighbours are listed, so longer bonds may be left out.", "The remaining notes are on the crystal's structure and ground state.", "In r²SCAN, a gap as narrow as this crystal's is often half the real one, or less."]}, "run_times": {"this_property": ["Our DFT code, r²SCAN single point (10 atoms, 48 k-points): 4 s on 4 vCPUs (AMD EPYC).", "Our DFT code, HSE06 single point (10 atoms, 4×4×4 k-mesh): 19 s on 16 vCPUs (AMD EPYC).", "Our DFT code, r²SCAN single point with band energies (10 atoms, 108 k-points, bands at 4 k-points): 10 s on 4 vCPUs (AMD EPYC).", "Our DFT code, r²SCAN DFPT permittivity and Born charges with their ground state (10 atoms, 48 k-points): 64 s on 16 vCPUs (AMD EPYC).", "Our DFT code, r²SCAN DFPT Γ-point phonons with their ground state (10 atoms, 48 k-points): 5.3 min on 16 vCPUs (AMD EPYC).", "pydefect, finite-size charge corrections, 7 runs: 2 to 3 s each on 4 vCPUs (AMD EPYC), summing to 16 s.", "Its runs, timed or not, include those on the perfect crystal, and any on an element, but not those behind its hull of competing phases."]}}